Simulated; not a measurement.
{"formula": "Sr2ZnSbO6", "space_group": "I4/m", "property": "Bader charges", "method": {"name": "r²SCAN, with Bader's analysis of the density", "program": "our DFT code", "known_error": "In our tests on over 100 crystals, our DFT code's and VASP's mean charges of an element differed by 0.01 e in the median, and by about 0.3 e at most, in perchlorates, where our DFT code's match a calculation with all the electrons."}, "notes": ["A Bader charge is not an oxidation state: in a salt it's usually smaller, and in an alloy it also counts how the atoms share the space.", "Our own script averages the atoms' charges, and gives any maximum of the density on a bond between two like atoms of a non-metal or metalloid to those atoms.", "Electrons between the atoms, as in an electride, count as an atom's unless the density has a maximum there.", "The values leave out spin–orbit coupling.", "The remaining notes are on the crystal's structure and ground state.", "r²SCAN can give a metal moments that are too large, or that the real one lacks, and can choose the wrong order."], "caution": "The crystal's structure or ground state is in some doubt; see the notes after the results.", "structure": {"cell": {"a": 5.611, "c": 8.061}, "sites": [["Sr", "4d", 0, 0.5, 0.25], ["Zn", "2a", 0, 0, 0], ["Sb", "2b", 0, 0, 0.5], ["O", "4e", 0, 0, 0.2552], ["O", "8h", 0.2164, 0.2925, 0]], "relaxed_in": "r²SCAN", "starting_structure": "a calculated one from the Open Quantum Materials Database"}, "values": {"mean_charges_e": {"Sr": 1.64, "Zn": 1.48, "Sb": 3.03, "O": -1.3}, "mean_basin_volumes_Å3": {"Sr": 16.0, "Zn": 7.9, "Sb": 8.6, "O": 13.1}}, "ground_state": {"method": "r²SCAN", "program": "our DFT code", "energy_above_hull_meV_per_atom": 67, "magnetic_order": "ferromagnetic"}, "notes_on_the_results": {"notes": ["The remaining notes are on the crystal's structure and ground state.", "The crystal's carriers and moments are those of holes in its anions' p bands. A functional without exact exchange spreads such holes too far, and so can a hybrid on the same symmetric structure. A real crystal would probably trap them, on single anions or in bonds between two, and not be a magnetic metal."]}, "run_times": {"this_property": ["Our DFT code, r²SCAN single point with Bader charges (10 atoms, 9×9×9 k-mesh, spin-polarised): 22 s on 16 vCPUs (AMD EPYC)."]}}